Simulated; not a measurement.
{"formula": "CsSnSe3", "space_group": "P-1", "property": "point defect", "of": {"defect": "O on Se's site", "site": ["Se", "2i", 0.3358, 0.2091, 0.9476]}, "method": {"name": "r²SCAN+rVV10 supercell at one k-point, searched from several starting structures in PBEsol, corrected for its size, and set against HSE06's band edges", "program": "VASP 6.6.1, with our DFT code for the band edges and the permittivity, and pydefect 0.10.1 for the correction"}, "notes": ["Charges from +2 to −2 were calculated, in a supercell of 50 atoms whose images lie 12.0 Å apart. There, at one mean-value k-point, away from Γ, VASP relaxed 19 defect structures with PBEsol, and then, with r²SCAN+rVV10, the best at each charge that the defect held. A relaxation stops, often at its first step in the second functional, once it is predicted to gain under 4 meV more in the first or 8 meV in the second, and that gain is counted. One that runs out of steps may have up to 50 meV left. The size correction (after Kumagai and Oba) uses a static permittivity of 6.0 to 12.9 by axis. Of three sites it is on the one that is lowest at a charge of 0, by 0.04 and 0.43 eV in PBEsol. Its other charges were started only there, and on another site its levels may differ.", "An electron that might trap itself beside it wasn't sought. Only the nearest neighbours are listed, so longer bonds may be left out.", "The remaining notes are on the crystal's structure and ground state.", "The gap in r²SCAN+rVV10 is typically 20 to 30% too narrow, by our tests."], "caution": "Some of these results are doubtful; see the notes after them.", "structure": {"cell": {"a": 7.13, "b": 7.112, "c": 8.08, "alpha": 93.55, "beta": 115.83, "gamma": 109.27}, "sites": [["Cs", "2i", 0.231, 0.1892, 0.3693], ["Sn", "2i", 0.2236, 0.5143, 0.9271], ["Se", "2i", 0.1851, 0.6228, 0.6148], ["Se", "2i", 0.228, 0.6986, 0.2115], ["Se", "2i", 0.3358, 0.2091, 0.9476]], "relaxed_in": "r²SCAN+rVV10", "starting_structure": "a calculated one from the Materials Project"}, "values": {"stable_charges": null, "transition_levels": null, "formation_energy_with_fermi_level_at_valence_band_top_eV": null, "formation_energy_with_fermi_level_in_mid_gap_eV": null}, "ground_state": {"method": "r²SCAN+rVV10", "program": "our DFT code", "energy_above_hull_meV_per_atom": 0, "magnetic_order": "none"}, "notes_on_the_results": {"notes": ["The band edges are HSE06's, by our DFT code, 1.9 eV apart. Aligned by the mean electrostatic potential, HSE06's valence-band top lies 0.33 eV below r²SCAN+rVV10's, and its conduction-band bottom 0.23 eV above r²SCAN+rVV10's, whose gap is 1.33 eV with the supercell's settings. These values leave out spin–orbit coupling, which hardly changes the ground state's gap. Unless it is said below, a deep level stays put while those edges move, so its depth changes by that edge's shift.", "The defect's levels aren't settled, since at a charge of +2 the whole cell rearranged. Started from the same rearrangement, the perfect supercell gains nothing that matters in PBEsol, so the rearrangement is the defect's own, and reaches too far for this cell.", "The study goes on without counting those runs of the defect, so none of the numbers below is settled. As the Fermi level rises through the gap, the defect's charge goes from +1 to 0. (+1/0) lies 0.30 eV above the valence-band top and 1.59 eV below the conduction-band bottom: its hole traps itself on a pair of Se that were 3.68 Å apart. That comes from the closed shell's own orbital, counted from the band edge, which avoids the self-interaction that spreads such a carrier. This level moves with that edge, so HSE06's shift is no part of its depth. This study doesn't try the perfect crystal, which may trap a hole as deeply by itself.", "At a charge of 0, it has 2 Sn at 1.99 to 2.11 Å, where Se had 2 Sn at 2.54 to 2.77 Å, and lies 0.9 Å off the site. At a charge of +1 the defect has the trapped hole. It is shared by two Se, which close from 3.68 to 3.22 Å and hold 46% and 45% of its orbital.", "Formation energy, not settled: 0.96 eV with the Fermi level in mid-gap (0.66 eV at the valence-band top and 0.96 eV at the conduction-band bottom), under the conditions of growth that favour the defect most, with chemical potentials, counted from the elements at 0 K, of −2.20 eV for O and −0.02 eV for Se, in equilibrium with solid CsSe₄ from the Materials Project, solid SnO₂ from the Materials Project and solid Cs₄Sn₂Se₇ (structure by analogy).", "At a charge of +1 the defect can capture an electron from the conduction-band bottom, which frees 1.59 eV. Its luminescence isn't settled, since its levels aren't, so these numbers are only for information. The atoms then move, by 15.5 amu^½ Å in mass-weighted distance, and give 1.04 eV to phonons, so the emission peaks at 0.55 eV. Of that relaxation, 0.12 eV is the correction for the cell's size, mostly for the ions' polarisation beyond it. The motion and its forces are only those within the cell. By the forces that set off that motion, the phonons' mean energy is 14 meV, and so the Huang–Rhys factor is 76. That makes the band 0.28 eV wide at half its height in the cold, and 0.55 eV at 300 K. The two states' parabolas cross 0.07 eV up, which is the classical barrier to capture without light. Any error in HSE06's gap passes into these energies.", "At a charge of +2 at least one starting structure didn't settle, or rearranged the whole cell, and is left out.", "These further numbers aren't settled. Another state at a charge of +2 isn't counted, since the whole cell rearranged. If it is counted, then by r²SCAN+rVV10's own states, at +2 and 0, without the trapped one, (+2/0) lies 0.50 eV above the valence-band top."], "on_the_method": {"known_error": "This sort of defect wasn't checked systematically, but donors' levels deeper than 0.1 eV were 0.4 eV from measured ones on average, and anion vacancies' 0.6 eV; formation energies were 0.5 eV off for Schottky and Frenkel pairs, nearly all in halides, and a like calculation of neutral oxygen vacancies was 0.8 eV off."}}, "run_times": {"this_property": ["Our DFT code, r²SCAN single point, 2 runs (10 atoms): 12 s (36 k-points) and 38 s (144 k-points) on 4 vCPUs (Intel Xeon 6975P-C).", "Our DFT code, r²SCAN single point with band energies, 4 runs (10 atoms): from 12 s (36 k-points, bands at 15 k-points) to 54 s (36 k-points, bands at 146 k-points) on 4 vCPUs (Intel Xeon), summing to 2.1 min.", "Our DFT code, HSE06 single point with band energies (10 atoms, 48 k-points, bands at 1 k-point): 1.9 min on 32 vCPUs (AMD EPYC).", "Our DFT code, r²SCAN DFPT Γ-point phonons, permittivity and Born charges with their ground state (10 atoms, 48 k-points, further k-points of its own for the field's response): 4.0 min on 4 vCPUs (AMD EPYC 9R45).", "pydefect, finite-size charge corrections, 33 runs: 2 to 6 s each on 4 vCPUs (AMD EPYC), summing to 2.0 min.", "Its runs, timed or not, include those on the perfect crystal, and any on an element, but not those behind its hull of competing phases."]}}